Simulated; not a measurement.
{"formula": "CsLiCoI4", "space_group": "P2_1/m", "property": "electric field gradients and quadrupole couplings", "method": {"name": "r²SCAN+U+rVV10 (U = 2.3 eV on Co)", "program": "dft", "known_error": "In our tests on 74 crystals, none a known magnet or with a U, 83 quadrupole couplings lay typically 10% from the measured ones, but small ones can be far off, and in four salts with nearly degenerate d orbitals Fe's Mössbauer splittings were mostly 1.6 to 3 times too large."}, "notes": ["The gradients are for atoms at rest. Vzz is the tensor's principal value of largest size. A coupling is the size of eQVzz/h, for the isotope's tabulated quadrupole moment Q (Stone, IAEA, INDC(NDS)-0833, 2021). A site's number counts its element's sites in the structure's order.", "Spin–orbit coupling is left out, which can move the gradients at and beside I. In our tests it moved some heavy elements' by next to nothing, and Bi's in Bi₂Se₃ by over half.", "The gradients are those of the magnetic state, whose order, uneven filling of the orbitals or slight distortion can give a site a gradient or an asymmetry that the structure's symmetry forbids. Where it makes a site's atoms differ, the largest is given. An NQR line leaves out the hyperfine field of that order, which would split it.", "The remaining notes are on the crystal's structure and ground state.", "In our tests on five chlorides and bromides, the gap in r²SCAN with a U was up to 1.5 eV too narrow.", "r²SCAN+U+rVV10 can choose the wrong magnetic order, or give one to a crystal that really has none."], "caution": "Some of these results are doubtful; see the notes after them.", "values": {"sites": {"Cs": {"Vzz_1e21_V_per_m2": -1.11, "asymmetry": 0.47, "isotope": "133Cs", "quadrupole_coupling_size_MHz": 0.092, "highest_NQR_line_MHz": 0.019}, "Li": {"Vzz_1e21_V_per_m2": -0.008, "asymmetry": 0.92, "isotope": "7Li", "quadrupole_coupling_size_MHz": 0.0077, "highest_NQR_line_MHz": 0.0044}, "Co": {"Vzz_1e21_V_per_m2": -0.58, "asymmetry": 0.27, "isotope": "59Co", "quadrupole_coupling_size_MHz": 5.9, "highest_NQR_line_MHz": 1.26}, "I1": {"Vzz_1e21_V_per_m2": 26.8, "asymmetry": 0.2, "Vzz_axis": "towards a neighbouring Co", "isotope": "127I", "quadrupole_coupling_size_MHz": 445, "highest_NQR_line_MHz": 133}, "I2": {"Vzz_1e21_V_per_m2": 31.2, "asymmetry": 0.75, "Vzz_axis": "towards a neighbouring Co", "isotope": "127I", "quadrupole_coupling_size_MHz": 519, "highest_NQR_line_MHz": 143}, "I3": {"Vzz_1e21_V_per_m2": 23.4, "asymmetry": 0.26, "Vzz_axis": "towards a neighbouring Co", "isotope": "127I", "quadrupole_coupling_size_MHz": 389, "highest_NQR_line_MHz": 115}}}, "structure": {"cell": {"a": 6.572, "b": 8.099, "c": 10.621, "beta": 109.05}, "sites": [["Cs", "2e", 0.1889, 0.25, 0.394], ["Li", "2e", 0.3862, 0.25, 0.9972], ["Co", "2e", 0.6686, 0.25, 0.797], ["I", "2e", 0.7918, 0.25, 0.5893], ["I", "2e", 0.9824, 0.25, 1.0191], ["I", "4f", 0.4119, 0.0001, 0.7912]], "relaxed_in": "r²SCAN+U+rVV10 (U = 2.3 eV on Co)", "starting_structure": "a calculated one from the Alexandria database"}, "ground_state": {"method": "r²SCAN+U+rVV10", "program": "dft", "energy_above_hull_meV_per_atom": 23, "magnetic_order": "antiferromagnetic"}, "notes_on_the_results": {"notes": ["By Löwdin's projections, I1's p orbital along the axis of Vzz holds 1.71 electrons, and the two across it 1.86 each on average; I2's p orbital along the axis of Vzz holds 1.71 electrons, and the two across it 1.91 each on average; I3's p orbital along the axis of Vzz holds 1.74 electrons, and the two across it 1.89 each on average. These counts move charge from anions to cations, so they compare only between sites with like neighbours, and to about 0.03 electron. In our tests an imbalance of under 0.2 electron followed the gradient poorly.", "Where the asymmetry is near 1, Vzz's sign and axis say little.", "The remaining notes are on the crystal's structure and ground state.", "The electrons with a U may settle in several states, and this is the lowest that a search found in this cell."]}, "run_times": {"this_property": ["r²SCAN+U+rVV10 single point with electric field gradients (28 atoms, 40 k-points, spin-polarised): 2.8 min on 16 vCPUs (Intel Xeon).", "r²SCAN+U+rVV10 single point (28 atoms, 40 k-points, spin-polarised): 3.9 min on 16 vCPUs (Intel Xeon).", "Together these used 1.8 vCPU-hours."]}}